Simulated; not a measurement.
{"formula": "Ge5AsTe4", "space_group": "I4/mmm", "property": "relaxed structure and formation energy", "method": {"name": "r²SCAN+rVV10", "program": "dft", "known_error": "On compounds with a large volume per atom in our tests, it missed measured formation enthalpies by 0.06 eV per atom and volumes by 1.7% on average. Its competing phases and elements may have used any of our builds. Put on one zero, their energies agreed within 0.13 meV per atom in nine of ten, but about one magnetic run in fifty ended in another state."}, "notes": ["A learned potential took the relaxation's first steps, and DFT finished it. No distortion of lower symmetry was looked for, except any that an order of spins or orbitals brings, so the crystal may be unstable against one.", "The values with spin–orbit coupling rest on a further run, with no atom moved. All the others leave it out.", "The hull is built from a list of measured and predicted phases of these elements, in the same method. Most of those were relaxed by a learned potential and then loosely by DFT, which in a few left the potential's cell as it was.", "The states at the Fermi level are averaged over about 0.1 eV.", "A label such as Ge1 counts that element's sites, in the structure's order.", "The formation energy is relative to diamond Ge, grey As and trigonal Te.", "Our list of phases has no other structure of this formula, so none was compared."], "structure": {"cell": {"a": 4.096, "c": 29.523}, "sites": [["Ge", "2a", 0, 0, 0], ["Ge", "4e", 0, 0, 0.2038], ["Ge", "4e", 0, 0, 0.4121], ["As", "2b", 0, 0, 0.5], ["Te", "4e", 0, 0, 0.0991], ["Te", "4e", 0, 0, 0.3009]], "relaxed_in": "r²SCAN+rVV10", "before_relaxation": {"source": "a calculated one from the Alexandria database", "space_group": "I4/mmm", "cell": {"a": 4.139, "c": 30.133}, "sites": [["Ge", "2a", 0, 0, 0], ["Ge", "4e", 0, 0, 0.2053], ["Ge", "4e", 0, 0, 0.4139], ["As", "2b", 0, 0, 0.5], ["Te", "4e", 0, 0, 0.0991], ["Te", "4e", 0, 0, 0.3007]]}}, "values": {"formation_energy_eV_per_atom": 0.047, "energy_above_hull_meV_per_atom": 113, "cohesive_energy_eV_per_atom": 3.29, "band_gap_eV": 0.0, "states_at_fermi_level_per_eV_per_atom": 0.41, "unenhanced_sommerfeld_coefficient_mJ_per_K2_per_mol_of_atoms": 0.96, "density_g_per_cm3": 6.36, "volume_Å3_per_atom": 24.76, "magnetic_order": "none", "formation_energy_with_spin_orbit_eV_per_atom": 0.051, "band_gap_with_spin_orbit_eV": 0.0, "states_at_fermi_level_with_spin_orbit_per_eV_per_atom": 0.41, "dimensions_of_bonding": 3, "is_polar": false, "nearest_neighbours_Å": {"Ge–As": 2.6, "Ge–Te": 2.87}, "neighbours": {"Ge1": "4 As at 2.90 Å and 2 Te at 2.93 Å [GeAs₄Te₂ octahedron]", "Ge2": "6 Te (1 at 2.87, 4 at 2.90 and 1 at 3.09 Å) [GeTe₆ octahedron]", "Ge3": "1 As at 2.60 Å and 5 Te (4 at 2.91 and 1 at 3.28 Å)", "As": "6 Ge (2 at 2.60 and 4 at 2.90 Å)", "Te1": "6 Ge (4 at 2.91, 1 at 2.93 and 1 at 3.09 Å)", "Te2": "6 Ge (1 at 2.87, 4 at 2.90 and 1 at 3.28 Å)"}, "shortest_distances_of_other_pairs_Å": {"Ge–Ge": 3.89}, "lowest_mixture_of_other_formulas": [{"formula": "GeTe", "space_group": "R-3m", "share_of_atoms": 0.8, "formation_energy_eV_per_atom": -0.069, "structure_is_from": "Alexandria"}, {"formula": "GeAs", "space_group": "C2/m", "share_of_atoms": 0.2, "formation_energy_eV_per_atom": -0.056, "structure_is_from": "the Materials Project"}], "energy_above_that_mixture_meV_per_atom": 113}, "notes_on_the_results": {"notes": ["Through its 4 As and 2 Te, Ge1 shares edges with 12 Ge, and corners with 6 Ge (Ge–As/Te–Ge 180°). Through its 6 Te, Ge2 shares edges with 12 Ge, and corners with 6 Ge (Ge–Te–Ge 175 to 180°). Through its 1 As and 5 Te, Ge3 shares edges with 12 Ge, and corners with 6 Ge (Ge–As/Te–Ge 167 to 180°).", "No moments survive from a start with parallel spins."]}, "run_times": {"relaxation_and_ground_state": ["The learned potential PET-MAD, first guess at the structure, which DFT may not use (10 atoms): 9 s on 4 vCPUs (AMD EPYC).", "r²SCAN+rVV10 single point, 3 runs (10 atoms): from 5 s (144 k-points, light settings) to 25 s (49 k-points, spin-polarised) on 4 vCPUs, summing to 40 s.", "r²SCAN+rVV10 relaxation, 3 runs (10 atoms): from 9 s (243 k-points, 2 steps) to 12 s (243 k-points, 6 steps) on 16 vCPUs, summing to 30 s.", "r²SCAN+rVV10 single point with band energies (10 atoms, 200 k-points, bands at 106 k-points): 47 s on 4 vCPUs (Intel Xeon Platinum 8259CL).", "r²SCAN+rVV10 single point with density of states (10 atoms, 81 k-points, 648-point k-mesh for the density of states): 10 s on 4 vCPUs (Intel Xeon 6975P-C).", "r²SCAN+rVV10+SOC single point with density of states (10 atoms, 81 k-points, 648-point k-mesh for the density of states): 62 s on 4 vCPUs (Intel Xeon Platinum 8488C).", "Together these used 19 vCPU-minutes."]}}